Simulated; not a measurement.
{"formula": "Sc2RhCuGa4", "space_group": "Amm2", "property": "plasma frequency and Fermi velocity", "method": {"name": "r²SCAN", "program": "The DFT code and BoltzTraP2 26.3.1", "known_error": "In our tests on 28 metals, its plasma frequencies missed the measured ones by 13% in the median and were mostly too high, most of all in the magnets Fe and FeSn, at 1.7 and 2.6 times the measured."}, "notes": ["BoltzTraP2 interpolated the bands from 684 irreducible k-points. The sums over the Fermi surface are at 300 K, without spin–orbit coupling. The plasma frequency is Drude's, unscreened. All electrons are taken to have one mean free path λ, which isn't calculated. Correlations that make electrons heavier are left out."], "structure": {"cell": {"a": 6.494, "b": 4.118, "c": 9.677}, "sites": [["Sc", "2a", 0, 0, 0], ["Sc", "2b", 0.5, 0, 0.1598], ["Rh", "2a", 0, 0, 0.2842], ["Cu", "2b", 0.5, 0, 0.8738], ["Ga", "4c", 0.2032, 0, 0.7106], ["Ga", "4c", 0.3043, 0, 0.4472]], "relaxed_in": "r²SCAN", "starting_structure": "a calculated one from the Open Quantum Materials Database"}, "values": {"plasma_frequency_eV": 3.88, "rms_fermi_velocity_1e5_m_per_s": 4.98, "resistivity_times_mean_free_path_1e-16_ohm_m2": 17.1, "lowest_plasma_frequency_eV": 3.14, "highest_plasma_frequency_eV": 4.79, "resistivity_times_mean_free_path_along_best_axis_1e-16_ohm_m2": 11.8, "resistivity_times_mean_free_path_along_worst_axis_1e-16_ohm_m2": 23.7}, "ground_state": {"method": "r²SCAN", "program": "dft", "energy_above_hull_meV_per_atom": 1, "magnetic_order": "none"}, "notes_on_the_results": {"notes": ["The plasma frequency is 4.79 eV along b, 3.53 along c and 3.14 along a, with a root mean square of 3.88. On their own k-mesh, these sums have 0.38 states per eV and atom at the Fermi level.", "The resistivity times λ is 11.8 × 10⁻¹⁶ Ω m² along b, 20.4 along c and 23.7 along a, with a harmonic mean of 17.1."]}, "run_times": {"this_property": ["r²SCAN single point with band energies (8 atoms, 320 k-points, bands at 108 k-points): 28 s on 4 vCPUs (AMD EPYC).", "r²SCAN single point with band energies, 4 runs (8 atoms, 320 k-points): from 13 s (bands at 285 k-points) to 22 s (bands at 684 k-points) on 16 vCPUs (AMD EPYC), summing to 69 s.", "BoltzTraP2, band interpolation and Boltzmann transport, 3 runs (8 atoms, 6 bands): from 5 s (108 irreducible k-points) to 6 s (684 irreducible k-points) on 4 vCPUs (Intel Xeon), summing to 16 s.", "Together these used 21 vCPU-minutes."]}}